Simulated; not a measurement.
{"formula": "Sc2Se3", "space_group": "Fddd", "property": "core-level binding energy in X-ray photoemission", "of": {"line": "Sc 2p3/2"}, "method": {"name": "HSE06 without the valence electrons' spin–orbit coupling, with a core electron taken out of one atom in a supercell of 60 atoms, and the valence electrons relaxed (ΔSCF)", "program": "dft", "known_error": "In our tests without moments, this calculation in HSE06 missed 25 measured lines of B to Ti by 0.45 eV on average, mostly on the low side."}, "notes": ["The hole leaves the supercell charged. The DFT code adds 0.22 eV for its periodic images, with the electrons' permittivity of 8.3 to 8.5 that it gives in r²SCAN.", "Counted from the valence band's top, an energy tells as much of that top as of the atom's charge, and a spectrum that is counted from the Fermi level would lie higher.", "The sites of Sc are numbered as the structure lists them, and a value without a site is the mean over its atoms.", "The energies are the calculation's own, with no measured line to set their scale. In the supercell, the DFT code's search for a lower state of the electrons was off. Satellites, vibrations and surfaces are left out."], "structure": {"origin_choice": 2, "cell": {"a": 7.724, "b": 10.88, "c": 23.077}, "sites": [["Sc", "16g", 0.125, 0.125, 0.042], ["Sc", "16g", 0.125, 0.125, 0.3762], ["Se", "16e", 0.3704, 0.125, 0.125], ["Se", "32h", 0.1198, 0.3722, 0.2066]], "relaxed_in": "r²SCAN", "starting_structure": "a calculated one from the Materials Project"}, "values": {"binding_energy_from_the_valence_band_top_eV": 399.44, "binding_energy_from_the_valence_band_top_by_site_eV": {"Sc1": 399.34, "Sc2": 399.55}, "counted_from": "the valence band's top"}, "ground_state": {"method": "r²SCAN", "program": "dft", "energy_above_hull_meV_per_atom": 0, "magnetic_order": "none"}, "notes_on_the_results": {"notes": ["The same calculation in plain r²SCAN gives a mean of 401.95 eV. Part of that difference is the core's own, and alike in all of the element's crystals.", "The remaining notes are on the crystal's structure and ground state.", "At its size, the gap in r²SCAN is typically 20 to 40% too narrow, by our tests, and can be under half the real one."]}, "run_times": {"this_property": ["HSE06 single point (20 atoms, 3×3×3 k-mesh): 29 s on 16 vCPUs (AMD EPYC).", "r²SCAN DFPT permittivity and Born charges with their ground state (20 atoms, 96 k-points, further k-points of its own for the field's response): 72 s on 16 vCPUs (AMD EPYC).", "pydefect, image-charge correction: 2 s on 4 vCPUs (AMD EPYC).", "HSE06 ΔSCF core-level binding energy from a ground state and a spin-polarised core-hole run, 2 runs (60 atoms, 9 k-points): 1.9 to 2.1 h each on 32 vCPUs (Intel Xeon).", "r²SCAN single point (20 atoms, 3×3×3 k-mesh): 14 s on 4 vCPUs (Intel Xeon).", "r²SCAN ΔSCF core-level binding energy from a ground state and a spin-polarised core-hole run, 2 runs (60 atoms, 9 k-points): 3.2 to 6.7 min each on 16 vCPUs.", "Together these used 129 vCPU-hours."]}}